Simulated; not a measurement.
{"series": "Permittivity and gap: rutile TiO₂, as a (hkl) film clamped to the lattice of IrO₂", "what_changes": "the film's plane", "about": "These values are gathered from the members' own records, and the series may have further members that aren't given here. A pair of members is compared in the methods that have both. The methods disagree on it if two put it in opposite orders, each by more than any stated margin, and it's otherwise too close to tell if one is within that margin. Signs are counted likewise. A percentage is null where the mean size is within the margin. Agreement between methods doesn't show that they're right.", "quantities": [{"quantity": "1000 over the static permittivity normal to the film", "methods_and_checks": ["DFT in VASP at 0 K, in small ordered cells, from structures that the learned potential PET-MAD proposed. Each functional has its own relaxations. A ferroelectric cell's permittivity is that of one frozen domain. So a dopant or strain that makes it more polar can lower it here, and yet raise it at room temperature, by bringing the Curie point nearer. No such permittivity has a check against measurements. Of the checks against measurements that bear on such cells, r²SCAN+rVV10 passed 1 and missed 3, as the members' records say. Undoped rutile TiO₂ is much too soft here. Its permittivity in r²SCAN+rVV10 is about 270 along a and 440 along c, against a measured 90 and 167 at room temperature, and 115 and 251 at 4 K (Samara and Peercy). So it probably turns polar too readily with strain or dopants. In PBEsol even the stress-free crystal distorts, by its vibration at (½, ½, ¼), which the real one doesn't."], "members": [{"member": "(001)", "r²SCAN+rVV10": 4.0, "PBEsol": 2.5, "LDA": 4.8}, {"member": "(100)", "note": "By formal charges, its ions' shifts give a polarisation in µC/cm² of 42.4 in r²SCAN+rVV10, 47 in PBEsol and 43.1 in the LDA. Its own record lists a doubt.", "r²SCAN+rVV10": 11.7, "PBEsol": 13.5, "LDA": 12.5}, {"member": "(101)", "note": "Its own record lists a doubt.", "r²SCAN+rVV10": 3.0, "PBEsol": 1.5, "LDA": 3.8}, {"member": "(110)", "note": "By formal charges, its ions' shifts give a polarisation in µC/cm² of 41.6 in r²SCAN+rVV10, 46.2 in PBEsol and 42.4 in the LDA. Its own record lists a doubt.", "r²SCAN+rVV10": 10.5, "PBEsol": 12.0, "LDA": 11.6}, {"member": "(111)", "note": "By formal charges, its ions' shifts give a polarisation in µC/cm² of 0 in r²SCAN+rVV10, 1.5 in PBEsol and 0.6 in the LDA. In the LDA a direction is too flat to resolve, so the value may be as low as 0. Its own record lists a doubt.", "r²SCAN+rVV10": 4.1, "PBEsol": 1.8, "LDA": 3.1}], "agreement": {"margin": 0.4, "all methods": {"on_each_member's_sign": {"agree": 5, "disagree": 0}, "on_each_pair's_order": {"agree": 8, "disagree": 1, "too_close_to_tell": 1}}, "PBEsol against r²SCAN+rVV10": {"on_each_member's_sign": {"agree": 5, "disagree": 0}, "on_each_pair's_order": {"agree": 8, "disagree": 0, "too_close_to_tell": 2}, "mean_difference": -0.4, "mean_absolute_difference_as_percent_of_the_mean_size": 25.8, "mean_absolute_difference_in_changes_between_members_as_percent_of_their_mean_size": 46.9}, "LDA against r²SCAN+rVV10": {"on_each_member's_sign": {"agree": 5, "disagree": 0}, "on_each_pair's_order": {"agree": 8, "disagree": 1, "too_close_to_tell": 1}, "mean_difference": 0.5, "mean_absolute_difference_as_percent_of_the_mean_size": 13.5, "mean_absolute_difference_in_changes_between_members_as_percent_of_their_mean_size": 17.6}}}, {"quantity": "1000 over the mean static permittivity", "methods_and_checks": ["DFT in VASP at 0 K, in small ordered cells, from structures that the learned potential PET-MAD proposed. Each functional has its own relaxations. A ferroelectric cell's permittivity is that of one frozen domain. So a dopant or strain that makes it more polar can lower it here, and yet raise it at room temperature, by bringing the Curie point nearer. No such permittivity has a check against measurements. Of the checks against measurements that bear on such cells, r²SCAN+rVV10 passed 1 and missed 3, as the members' records say. Undoped rutile TiO₂ is much too soft here. Its permittivity in r²SCAN+rVV10 is about 270 along a and 440 along c, against a measured 90 and 167 at room temperature, and 115 and 251 at 4 K (Samara and Peercy). So it probably turns polar too readily with strain or dopants. In PBEsol even the stress-free crystal distorts, by its vibration at (½, ½, ¼), which the real one doesn't."], "members": [{"member": "(001)", "r²SCAN+rVV10": 5.2, "PBEsol": 3.7, "LDA": 6.1}, {"member": "(100)", "note": "By formal charges, its ions' shifts give a polarisation in µC/cm² of 42.4 in r²SCAN+rVV10, 47 in PBEsol and 43.1 in the LDA. Its own record lists a doubt.", "r²SCAN+rVV10": 14.0, "PBEsol": 16.5, "LDA": 14.8}, {"member": "(101)", "note": "Its own record lists a doubt.", "r²SCAN+rVV10": 4.0, "PBEsol": 2.4, "LDA": 5.0}, {"member": "(110)", "note": "By formal charges, its ions' shifts give a polarisation in µC/cm² of 41.6 in r²SCAN+rVV10, 46.2 in PBEsol and 42.4 in the LDA. Its own record lists a doubt.", "r²SCAN+rVV10": 13.5, "PBEsol": 15.8, "LDA": 14.4}, {"member": "(111)", "note": "By formal charges, its ions' shifts give a polarisation in µC/cm² of 0 in r²SCAN+rVV10, 1.5 in PBEsol and 0.6 in the LDA. In the LDA a direction is too flat to resolve, so the value may be as low as 0. Its own record lists a doubt.", "r²SCAN+rVV10": 4.0, "PBEsol": 1.8, "LDA": 2.2}], "agreement": {"margin": 0.4, "all methods": {"on_each_member's_sign": {"agree": 5, "disagree": 0}, "on_each_pair's_order": {"agree": 8, "disagree": 0, "too_close_to_tell": 2}}, "PBEsol against r²SCAN+rVV10": {"on_each_member's_sign": {"agree": 5, "disagree": 0}, "on_each_pair's_order": {"agree": 9, "disagree": 0, "too_close_to_tell": 1}, "mean_difference": -0.1, "mean_absolute_difference_as_percent_of_the_mean_size": 24.8, "mean_absolute_difference_in_changes_between_members_as_percent_of_their_mean_size": 45.1}, "LDA against r²SCAN+rVV10": {"on_each_member's_sign": {"agree": 5, "disagree": 0}, "on_each_pair's_order": {"agree": 8, "disagree": 0, "too_close_to_tell": 2}, "mean_difference": 0.36, "mean_absolute_difference_as_percent_of_the_mean_size": 13.3, "mean_absolute_difference_in_changes_between_members_as_percent_of_their_mean_size": 19.3}}}, {"quantity": "the permittivity between fields of ±1 MV/cm normal to the film", "methods_and_checks": ["DFT in VASP at 0 K, in small ordered cells, from structures that the learned potential PET-MAD proposed. Each functional has its own relaxations. Of the checks against measurements that bear on such cells, r²SCAN+rVV10 passed none and missed 1, as the members' records say."], "members": [{"member": "(001)", "r²SCAN+rVV10": 227.0, "PBEsol": 298.0, "LDA": 196.0}, {"member": "(100)", "note": "Its own record lists a doubt.", "r²SCAN+rVV10": 85.6, "PBEsol": 74.1, "LDA": 79.7}, {"member": "(101)", "note": "Its own record lists a doubt.", "r²SCAN+rVV10": 255.0, "PBEsol": 327.0, "LDA": 223.0}, {"member": "(110)", "note": "Its own record lists a doubt.", "r²SCAN+rVV10": 94.2, "PBEsol": 82.8, "LDA": 85.4}, {"member": "(111)", "note": "Its own record lists a doubt.", "r²SCAN+rVV10": 208.0, "PBEsol": 246.0, "LDA": 214.0}], "agreement": {"margin": 6.7, "all methods": {"on_each_member's_sign": {"agree": 5, "disagree": 0}, "on_each_pair's_order": {"agree": 8, "disagree": 1, "too_close_to_tell": 1}}, "PBEsol against r²SCAN+rVV10": {"on_each_member's_sign": {"agree": 5, "disagree": 0}, "on_each_pair's_order": {"agree": 10, "disagree": 0}, "mean_difference": 31.6, "mean_absolute_difference_as_percent_of_the_mean_size": 23.4, "mean_absolute_difference_in_changes_between_members_as_percent_of_their_mean_size": 52.9}, "LDA against r²SCAN+rVV10": {"on_each_member's_sign": {"agree": 5, "disagree": 0}, "on_each_pair's_order": {"agree": 8, "disagree": 1, "too_close_to_tell": 1}, "mean_difference": -14.3, "mean_absolute_difference_as_percent_of_the_mean_size": 9.6, "mean_absolute_difference_in_changes_between_members_as_percent_of_their_mean_size": 21.4}}}, {"quantity": "the gap, in eV", "methods_and_checks": ["DFT in VASP at 0 K, in small ordered cells, from structures that the learned potential PET-MAD proposed. Each functional has its own relaxations, but for the hybrids and any G₀W₀, which are on the r²SCAN+rVV10 structures. Of the checks against measurements that bear on such cells, HSE06 passed 1 and missed none, as the members' records say."], "members": [{"member": "(001)", "r²SCAN+rVV10": 2.24, "PBEsol": 1.87, "LDA": 1.86, "HSE06": 3.47, "dielectric-dependent hybrid": 3.03}, {"member": "(100)", "note": "Its own record lists a doubt.", "r²SCAN+rVV10": 2.5, "PBEsol": 2.17, "LDA": 2.14, "HSE06": 3.67, "dielectric-dependent hybrid": 3.35}, {"member": "(101)", "note": "Its own record lists a doubt.", "r²SCAN+rVV10": 2.26, "PBEsol": 1.88, "LDA": 1.87, "HSE06": 3.44, "dielectric-dependent hybrid": 3.02, "G₀W₀": 3.54}, {"member": "(110)", "note": "Its own record lists a doubt.", "r²SCAN+rVV10": 2.51, "PBEsol": 2.18, "LDA": 2.15, "HSE06": 3.68, "dielectric-dependent hybrid": 3.35}, {"member": "(111)", "note": "Its own record lists a doubt.", "r²SCAN+rVV10": 2.26, "PBEsol": 1.92, "LDA": 1.87, "HSE06": 3.47, "dielectric-dependent hybrid": 3.1}], "agreement": {"margin": 0.02, "all methods": {"on_each_member's_sign": {"agree": 5, "disagree": 0}, "on_each_pair's_order": {"agree": 6, "disagree": 0, "too_close_to_tell": 4}}, "PBEsol against r²SCAN+rVV10": {"on_each_member's_sign": {"agree": 5, "disagree": 0}, "on_each_pair's_order": {"agree": 6, "disagree": 0, "too_close_to_tell": 4}, "mean_difference": -0.35, "mean_absolute_difference_as_percent_of_the_mean_size": 14.9, "mean_absolute_difference_in_changes_between_members_as_percent_of_their_mean_size": 17.9}, "LDA against r²SCAN+rVV10": {"on_each_member's_sign": {"agree": 5, "disagree": 0}, "on_each_pair's_order": {"agree": 6, "disagree": 0, "too_close_to_tell": 4}, "mean_difference": -0.376, "mean_absolute_difference_as_percent_of_the_mean_size": 16.0, "mean_absolute_difference_in_changes_between_members_as_percent_of_their_mean_size": 11.5}, "HSE06 against r²SCAN+rVV10": {"on_each_member's_sign": {"agree": 5, "disagree": 0}, "on_each_pair's_order": {"agree": 6, "disagree": 0, "too_close_to_tell": 4}, "mean_difference": 1.19, "mean_absolute_difference_as_percent_of_the_mean_size": 50.6, "mean_absolute_difference_in_changes_between_members_as_percent_of_their_mean_size": 20.5}, "dielectric-dependent hybrid against r²SCAN+rVV10": {"on_each_member's_sign": {"agree": 5, "disagree": 0}, "on_each_pair's_order": {"agree": 6, "disagree": 0, "too_close_to_tell": 4}, "mean_difference": 0.816, "mean_absolute_difference_as_percent_of_the_mean_size": 34.7, "mean_absolute_difference_in_changes_between_members_as_percent_of_their_mean_size": 29.5}}}]}